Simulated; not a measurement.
{"series": "Asymmetric high-angle grain boundaries in Ta (bcc)", "what_changes": "the misorientation and the plane, drawn at random from those that fit a small cell, and not from a real film's", "about": "These values are gathered from the members' own records, and the series may have further members that aren't given here. A pair of members is compared in the methods that have both. The methods disagree on it if two put it in opposite orders, each by more than any stated margin, and it's otherwise too close to tell if one is within that margin. Signs are counted likewise. A percentage is null where the mean size is within the margin. Agreement between methods doesn't show that they're right.", "quantities": [{"quantity": "the specific resistance at 300 K, in fΩ m²", "methods_and_checks": ["Plane-wave DFT, of one flat boundary in a small repeat, which r²SCAN relaxed from learned potentials' proposals. A resistance is from the Landauer transmission, and leaves out the perfect crystals' ballistic one. This method missed its lab check. As a share of what measured polycrystals show for each boundary crossed, which is itself uncertain by up to twofold, the median resistance of three to five clean general boundaries was about 110% in Al, 30% in Cu and 30% in Ni. Against less certain measurements it was about 110% in Ag, 50% in Au and 90% in Mo. In Zn the search gave too few boundaries to compare. Earlier studies by this method missed too, as real boundaries in bulk metals resisted more than the calculated ones. These energies haven't been compared with measurements."], "members": [{"member": "asymmetric 33.6° boundary (-2 -13 5)/(-3 -3 2) (Σ33)", "note": "Fewer than two of the independent searches ended on a form that r²SCAN puts within 0.03 J/m² of this one, so a lower one may well exist. In r²SCAN another form, within 0.05 J/m² of this one, resists 46% less.", "r²SCAN": 1.42, "PBEsol": 1.31, "LAK": 1.58, "PBEsol+SOC": 1.32}, {"member": "asymmetric 35.4° boundary (1 -4 1)/(-11 -4 5) (Σ27)", "r²SCAN": 0.872, "PBEsol": 0.811, "LAK": 0.959, "PBEsol+SOC": 0.824}, {"member": "asymmetric 40.5° boundary (5 -14 3)/(-5 -13 6) (Σ23)", "r²SCAN": 0.876, "PBEsol": 0.809, "LAK": 0.974, "PBEsol+SOC": 0.822}, {"member": "asymmetric 48.9° boundary (1 -4 0)/(-10 -2 7) (Σ51)", "note": "Fewer than two of the independent searches ended on a form that r²SCAN puts within 0.03 J/m² of this one, so a lower one may well exist. The disturbed atoms spread over 11 Å, which leaves on average only 4 Å of undisturbed crystal between one boundary and the next, so thicker grains may give other values. In r²SCAN another form, within 0.04 J/m² of this one, resists 21% less.", "r²SCAN": 1.13, "PBEsol": 1.05, "LAK": 1.26, "PBEsol+SOC": 1.06}, {"member": "asymmetric 52.2° boundary (3 -4 0)/(2 -11 10) (Σ75)", "note": "Atoms in the middle between the two boundaries lie up to 0.2 Å from the crystal's sites, so the junction is strained where it meets the perfect crystals, and a longer cell may give other values. In LAK: a crystal's potential in the slab strays from its bulk's by over 0.15 eV somewhere, so the slab may be too short.", "r²SCAN": 0.797, "PBEsol": 0.747, "LAK": 0.874, "PBEsol+SOC": 0.759}, {"member": "asymmetric 61.9° boundary (1 -5 5)/(-7 -1 1) (Σ17)", "note": "Atoms in the middle between the two boundaries lie up to 0.2 Å from the crystal's sites, so the junction is strained where it meets the perfect crystals, and a longer cell may give other values. In r²SCAN, PBEsol, LAK and PBEsol+SOC: a crystal's potential in the slab strays from its bulk's by over 0.15 eV somewhere, so the slab may be too short.", "r²SCAN": 0.754, "PBEsol": 0.711, "LAK": 0.825, "PBEsol+SOC": 0.725}], "agreement": {"margin": 0.05, "all methods": {"on_each_member's_sign": {"agree": 6, "disagree": 0}, "on_each_pair's_order": {"agree": 13, "disagree": 0, "too_close_to_tell": 2}}, "PBEsol against r²SCAN": {"on_each_member's_sign": {"agree": 6, "disagree": 0}, "on_each_pair's_order": {"agree": 13, "disagree": 0, "too_close_to_tell": 2}, "mean_difference": -0.0685, "mean_absolute_difference_as_percent_of_the_mean_size": 7.0, "mean_absolute_difference_in_changes_between_members_as_percent_of_their_mean_size": 9.9}, "LAK against r²SCAN": {"on_each_member's_sign": {"agree": 6, "disagree": 0}, "on_each_pair's_order": {"agree": 13, "disagree": 0, "too_close_to_tell": 2}, "mean_difference": 0.104, "mean_absolute_difference_as_percent_of_the_mean_size": 10.7, "mean_absolute_difference_in_changes_between_members_as_percent_of_their_mean_size": 14.2}, "PBEsol+SOC against r²SCAN": {"on_each_member's_sign": {"agree": 6, "disagree": 0}, "on_each_pair's_order": {"agree": 13, "disagree": 0, "too_close_to_tell": 2}, "mean_difference": -0.0565, "mean_absolute_difference_as_percent_of_the_mean_size": 5.8, "mean_absolute_difference_in_changes_between_members_as_percent_of_their_mean_size": 10.5}}}, {"quantity": "the energy, in J/m²", "methods_and_checks": ["Plane-wave DFT, of one flat boundary in a small repeat, which r²SCAN relaxed from learned potentials' proposals. A resistance is from the Landauer transmission, and leaves out the perfect crystals' ballistic one. This method missed its lab check. As a share of what measured polycrystals show for each boundary crossed, which is itself uncertain by up to twofold, the median resistance of three to five clean general boundaries was about 110% in Al, 30% in Cu and 30% in Ni. Against less certain measurements it was about 110% in Ag, 50% in Au and 90% in Mo. In Zn the search gave too few boundaries to compare. Earlier studies by this method missed too, as real boundaries in bulk metals resisted more than the calculated ones. These energies haven't been compared with measurements."], "members": [{"member": "asymmetric 33.6° boundary (-2 -13 5)/(-3 -3 2) (Σ33)", "note": "Fewer than two of the independent searches ended on a form that r²SCAN puts within 0.03 J/m² of this one, so a lower one may well exist. In r²SCAN another form, within 0.05 J/m² of this one, resists 46% less.", "r²SCAN": 1.36, "PBEsol": 1.44, "RPBE": 1.25}, {"member": "asymmetric 35.4° boundary (1 -4 1)/(-11 -4 5) (Σ27)", "r²SCAN": 1.36, "PBEsol": 1.4, "RPBE": 1.27}, {"member": "asymmetric 40.5° boundary (5 -14 3)/(-5 -13 6) (Σ23)", "r²SCAN": 1.39, "PBEsol": 1.41, "RPBE": 1.28}, {"member": "asymmetric 48.9° boundary (1 -4 0)/(-10 -2 7) (Σ51)", "note": "Fewer than two of the independent searches ended on a form that r²SCAN puts within 0.03 J/m² of this one, so a lower one may well exist. The disturbed atoms spread over 11 Å, which leaves on average only 4 Å of undisturbed crystal between one boundary and the next, so thicker grains may give other values. In r²SCAN another form, within 0.04 J/m² of this one, resists 21% less.", "r²SCAN": 1.44, "PBEsol": 1.5, "RPBE": 1.32}, {"member": "asymmetric 52.2° boundary (3 -4 0)/(2 -11 10) (Σ75)", "note": "Atoms in the middle between the two boundaries lie up to 0.2 Å from the crystal's sites, so the junction is strained where it meets the perfect crystals, and a longer cell may give other values. In LAK: a crystal's potential in the slab strays from its bulk's by over 0.15 eV somewhere, so the slab may be too short.", "r²SCAN": 1.29, "PBEsol": 1.33, "RPBE": 1.2}, {"member": "asymmetric 61.9° boundary (1 -5 5)/(-7 -1 1) (Σ17)", "note": "Atoms in the middle between the two boundaries lie up to 0.2 Å from the crystal's sites, so the junction is strained where it meets the perfect crystals, and a longer cell may give other values. In r²SCAN, PBEsol, LAK and PBEsol+SOC: a crystal's potential in the slab strays from its bulk's by over 0.15 eV somewhere, so the slab may be too short.", "r²SCAN": 1.36, "PBEsol": 1.37, "RPBE": 1.26}], "agreement": {"margin": 0.03, "all methods": {"on_each_member's_sign": {"agree": 6, "disagree": 0}, "on_each_pair's_order": {"agree": 9, "disagree": 0, "too_close_to_tell": 6}}, "PBEsol against r²SCAN": {"on_each_member's_sign": {"agree": 6, "disagree": 0}, "on_each_pair's_order": {"agree": 9, "disagree": 0, "too_close_to_tell": 6}, "mean_difference": 0.0417, "mean_absolute_difference_as_percent_of_the_mean_size": 3.0, "mean_absolute_difference_in_changes_between_members_as_percent_of_their_mean_size": 56.0}, "RPBE against r²SCAN": {"on_each_member's_sign": {"agree": 6, "disagree": 0}, "on_each_pair's_order": {"agree": 9, "disagree": 0, "too_close_to_tell": 6}, "mean_difference": -0.103, "mean_absolute_difference_as_percent_of_the_mean_size": 7.6, "mean_absolute_difference_in_changes_between_members_as_percent_of_their_mean_size": 26.2}}}]}